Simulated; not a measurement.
{"formula": "Ti8IrSn2", "space_group": "Immm", "property": "magnetic ground state among collinear orders", "method": {"name": "r²SCAN", "program": "dft", "known_error": "On metals with no moment on V to Ni or in an f shell in our tests, it told rightly whether a magnet has a net moment or is an antiferromagnet in 4 of 7, gave moments to 7 of 18 that have no magnetic order, and made weak magnets' moments several times too large. Its competing phases and elements may have used any of our builds. Put on one zero, their energies agreed within 0.13 meV per atom in nine of ten, but about one magnetic run in fifty ended in another state."}, "notes": ["The moments are spins alone, and a site's is that within a sphere whose radius is about 0.4 of its atom's shortest bond.", "A label such as Ti1 counts that element's sites, in the structure's order.", "The values with spin–orbit coupling rest on a further run, with no atom moved and the spins started along c. All the others leave it out.", "r²SCAN can give a metal moments that are too large, or that the real one lacks, and can choose the wrong order."], "caution": "Some of these results are doubtful; see the notes after them.", "structure": {"cell": {"a": 4.607, "b": 6.29, "c": 13.539}, "sites": [["Ti", "4g", 0, 0.2598, 0], ["Ti", "4i", 0, 0, 0.1705], ["Ti", "8l", 0, 0.2388, 0.363], ["Ir", "2b", 0, 0.5, 0.5], ["Sn", "4j", 0.5, 0, 0.3139]], "relaxed_in": "r²SCAN", "starting_structure": "a calculated one from the Alexandria database"}, "values": {"magnetic_order": "antiferromagnetic", "kind_of_order_is_decided_in_this_method": true, "net_moment_μB_per_formula_unit": 0.0, "site_moments_μB": {"Ti1": [0.37, -0.37], "Ti2": [0.84, -0.84], "Ti3": [0.12, -0.12]}, "with_spin_orbit": {"sizes_of_spin_moments_μB": {"Ti": {"from": 0.12, "to": 0.85}}}, "without_it_on_the_same_k_points": {"sizes_of_spin_moments_μB": {"Ti": {"from": 0.12, "to": 0.85}}}, "list_of_orders": [{"order": "the ground state's order (spins opposed in all of the Ti1–Ti2 pairs at 2.83 Å, all of the Ti2–Ti2 pairs at 4.43 Å and none at 4.65 Å)", "energy_meV_per_magnetic_atom": -22}, {"order": "spins opposed in all of the Ti2–Ti2 pairs at 4.43 Å and all at 4.65 Å (0.8 μB on only 1/4 of the Ti)", "energy_meV_per_magnetic_atom": -17.6}, {"order": "spins opposed in all of the Ti2–Ti3 pairs at 2.98 Å, half of the Ti2–Ti2 pairs at 4.43 Å and none at 4.65 Å", "energy_meV_per_magnetic_atom": -15.7}, {"order": "spins opposed in all of the Ti1–Ti2 pairs at 2.83 Å, none of the Ti2–Ti2 pairs at 4.43 Å and none at 4.65 Å (0.5 μB on only half of the Ti)", "energy_meV_per_magnetic_atom": 0}]}, "ground_state": {"method": "r²SCAN", "program": "dft", "energy_above_hull_meV_per_atom": 95}, "notes_on_the_results": {"notes": ["By their coarse meshes of k-points, the list's energies can be several meV off.", "Spins are opposed in all of the Ti2–Ti2 pairs at 4.45 Å and in none at 4.61 Å. The spins form alternating (010) layers, 3.1 Å apart.", "This is the lowest state found from 18 collinear starts. The list's distances and energies, per magnetic atom, are from rougher runs with fewer k-points, on the structure relaxed from parallel spins. With the two compared states relaxed and with the full k-points, this state lies 23 meV per magnetic atom below the state that parallel spins led to. Some spins of a parallel start turned over by themselves, so there is no relaxed parallel state to compare with. The list leaves out further states, from −12.5 up. The atoms that count as magnetic here are 1/4 of the Ti."]}}